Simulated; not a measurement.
{"formula": "K2YNb5O15", "space_group": "Cmmm", "property": "lattice thermal conductivity", "of": {"temperature_K": 300}, "method": {"name": "harmonic phonons by finite displacements in r²SCAN", "program": "Our DFT code for the forces and phonopy 4.13 for the interpolation, with our own scripts for the force constants and sums", "known_error": "In our tests of r²SCAN, 11 of 136 crystals with a measured structure had an imaginary mode, and in 7 crystals whose lowest mode was at 20i to 73i cm⁻¹, VASP's lay within 9 cm⁻¹ of it."}, "notes": ["The remaining notes are on the crystal's structure and ground state.", "The gap in r²SCAN is typically 20 to 30% too narrow, by our tests."], "caution": "Some of these results are doubtful; see the notes after them.", "structure": {"cell": {"a": 10.312, "b": 15.271, "c": 3.918}, "sites": [["K", "4i", 0, 0.2995, 0], ["Y", "2a", 0, 0, 0], ["Nb", "2c", 0.5, 0, 0.5], ["Nb", "8q", 0.1891, 0.1296, 0.5], ["O", "2b", 0.5, 0, 0], ["O", "4f", 0.25, 0.25, 0.5], ["O", "4h", 0.128, 0, 0.5], ["O", "4j", 0, 0.1617, 0.5], ["O", "8p", 0.1639, 0.1162, 0], ["O", "8q", 0.1346, 0.4073, 0.5]], "relaxed_in": "r²SCAN", "starting_structure": "a calculated one from the Materials Project"}, "values": {"conductivity_W_per_m_K": null}, "ground_state": {"method": "r²SCAN", "program": "our DFT code", "energy_above_hull_meV_per_atom": 17, "magnetic_order": "none"}, "notes_on_the_results": {"notes": ["No conductivity was calculated, since the Boltzmann equation needs every phonon to be real.", "There are imaginary modes at 6 of the 6 wavevectors that were calculated. The lowest calculated mode is 211i cm⁻¹ at Γ. It has 56% of its kinetic energy on Nb and 44% on O, and moves the atoms mostly along c. O moves furthest. So the crystal would distort at 0 K, unless zero-point motion prevents it. Heat can make such a structure stable, which harmonic phonons can't show."]}, "run_times": {"this_property": ["Our DFT code, r²SCAN single point (23 atoms, 96 k-points): 26 s on 4 vCPUs (AMD EPYC).", "Our DFT code, r²SCAN single point, 107 runs: from 9 s (23 atoms, 96 k-points) to 58 s (46 atoms, 48 k-points) on 16 vCPUs, summing to 55 min.", "Our DFT code, r²SCAN DFPT permittivity and Born charges with their ground state (23 atoms, 63 k-points, further k-points of its own for the field's response): 28 s on 16 vCPUs (AMD EPYC).", "phonopy, phonon spectrum and thermal properties from given force constants (23 atoms): 6 s on 4 vCPUs (AMD EPYC).", "phonopy, phonon density of states from given force constants (23 atoms): 3 s on 4 vCPUs (AMD EPYC).", "Together these used 15 vCPU-hours."]}}